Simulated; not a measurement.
{"formula": "Sr8In2P", "space_group": "C2/m", "property": "magnetic ground state among collinear orders", "method": {"name": "r²SCAN", "program": "dft", "known_error": "On metals with no moment on V to Ni or in an f shell in our tests, it told rightly whether a magnet has a net moment or is an antiferromagnet in 4 of 7, gave moments to 7 of 18 that have no magnetic order, and made weak magnets' moments several times too large. Its competing phases and elements may have used any of our builds. Put on one zero, their energies agreed within 0.13 meV per atom in nine of ten, but about one magnetic run in fifty ended in another state."}, "notes": ["The moments are spins alone, and a site's is that within a sphere whose radius is about 0.4 of its atom's shortest bond."], "caution": "Some of these results are doubtful; see the notes after them.", "structure": {"cell": {"a": 24.734, "b": 4.523, "c": 8.822, "beta": 92.23}, "sites": [["Sr", "4i", 0.1064, 0, 0.5317], ["Sr", "4i", 0.1233, 0, 0.0131], ["Sr", "4i", 0.2652, 0, 0.2964], ["Sr", "4i", 0.4905, 0, 0.7737], ["In", "4i", 0.3397, 0, 0.6994], ["P", "2a", 0, 0, 0]], "relaxed_in": "r²SCAN", "starting_structure": "a calculated one from the Alexandria database"}, "values": {"magnetic_order": "ferromagnetic", "kind_of_order_is_decided_in_this_method": false, "net_moment_μB_per_formula_unit": 1.18, "magnetisation_T": 0.028, "site_moments_μB": {"In": 0.07, "P": 0.03}, "spin_polarisation_at_fermi_level_percent": -27, "list_of_orders": [{"order": "parallel spins", "energy_meV_per_magnetic_atom": 0}, {"order": "parallel spins with another filling of the orbitals", "energy_meV_per_magnetic_atom": 21}, {"order": "no moments", "energy_meV_per_magnetic_atom": 115}]}, "ground_state": {"method": "r²SCAN", "program": "dft", "energy_above_hull_meV_per_atom": 62}, "notes_on_the_results": {"notes": ["By their coarse meshes of k-points, the list's energies can be several meV off.", "The polarisation is averaged over about 0.1 eV, and is negative since it favours the minority spin.", "The magnetic order is undecided, since a rougher run with opposed spins, which are slight within the atomic spheres, ended near or below parallel spins and wasn't followed up. The values are for the lowest of the other states. DFT often gives a metal weak moments that the real one lacks, so this one's may not be real.", "No state is clearly lower than this one, of those found from seven collinear starts. The list's distances and energies, per In, are from rougher runs with fewer k-points, on the structure relaxed from parallel spins. With the two compared states relaxed and with the full k-points, the best other state lies 94 meV per In higher. Most of the moment lies outside the spheres of the atoms that count as magnetic, so these energies aren't couplings between those atoms' spins. One rougher run, whose opposed spins are slight within the atomic spheres, ended 2.3 meV per In above parallel spins, and isn't counted among the other states. So parallel spins may lead by less or not at all."]}}